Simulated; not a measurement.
{"formula": "Pd5PtAg6", "space_group": "Immm", "property": "optical response and colour of a metal", "method": {"name": "r²SCAN", "program": "dft", "known_error": "In our tests on 21 metals, its reflectance near 633 nm missed the measured one by 4 percentage points in the median, but by 19 to 28 in copper, TiN and AuAl₂, and in an earlier test by 38 in VN."}, "notes": ["The spectrum is that of independent particles, without local fields or spin–orbit coupling. The free electrons' damping isn't calculated, but taken as 0.1 eV. The transitions between bands are smeared by 0.1 eV, and their lifetimes, which would smooth peaks and dips, are left out.", "A reflectance is a flat surface's at normal incidence, and the colour is that of its mirror reflection in daylight. They and ε are means over polarisations. The film is free-standing and has that mean ε, and the sunlight is AM1.5G. The sphere is far smaller than the wavelength, and a value for a range is a mean over photon energy.", "r²SCAN puts the filled d bands of Ag too high, so any transitions from them begin too low, in a true metal by some tenths of an eV.", "The lowest plasmon is taken as the first energy at which ε₁ rises through zero with an ε₂ under 2, or under 5 if that zero is sharp."], "structure": {"cell": {"a": 3.965, "b": 8.157, "c": 11.886}, "sites": [["Pd", "2a", 0, 0, 0], ["Pd", "4i", 0, 0, 0.3356], ["Pd", "4j", 0.5, 0, 0.1681], ["Pt", "2d", 0.5, 0, 0.5], ["Ag", "4h", 0, 0.2524, 0.5], ["Ag", "8l", 0, 0.2488, 0.1669]], "relaxed_in": "r²SCAN", "starting_structure": "a calculated one from the Alexandria database"}, "values": {"unscreened_plasma_energy_of_free_electrons_eV": 6.16, "least_unscreened_plasma_energy_over_polarisations_eV": 5.78, "polarisation_of_plasmon_and_onset": "none, as they are those of the mean ε", "lowest_plasmon_eV": null, "interband_onset_eV": null, "reflectance_percent": {"450 nm": 50, "550 nm": 57, "633 nm": 61, "650 nm": 61}, "permittivity_at_633_nm": {"ε1": -7.3, "ε2": 14}, "interband_ε2": {"0.5 eV": 20, "0.75 eV": 15, "1 eV": 19, "1.25 eV": 19, "1.5 eV": 17, "2 eV": 14, "3 eV": 10, "5 eV": 4.4}, "plasmonic_quality_−ε1/ε2_at_633_nm": 0.51, "colour_CIELAB": {"L*": 80, "a*": 1, "b*": 7, "C*": 7}, "sunlight_absorbed_by_an_opaque_piece_percent": 33, "daylight_through_a_10_nm_film_percent": 33, "width_of_hyperbolic_range_eV": 0.0, "absorption_of_a_small_sphere_in_water_um2_per_um3": {"400 to 700 nm": 22, "700 to 1350 nm": 5.5}, "mean_interband_ε2_from_800_to_2500_nm": 17}, "ground_state": {"method": "r²SCAN", "program": "dft", "energy_above_hull_meV_per_atom": 30, "magnetic_order": "none"}, "notes_on_the_results": {"notes": ["The free electrons' plasma energy is 6.16 eV (6.4 along a, 5.8 along b and 6.3 along c). The mean ε₁ first rises through zero at 6.86 eV, but with an ε₂ of 2.5 that is too damped to count as a plasmon. With such a loss a zero counts only if its width is under a fifth of its energy, and this one's width is 5.77 eV. The mean ε has no plasmon up to 24 eV.", "Up to 8 eV, the mean ε₂ of the transitions between bands has a local peak of 19 at 1.1 eV. It is already over 1 at 0.3 eV, the lowest energy that is looked at, so no onset is given.", "The absorption of a small sphere of it in water has no strong, clear peak between 0.5 and 5 eV, but rises to 102 μm² per μm³ by 5 eV. The sphere's plasmon needs ε₁ near −3.5 and a small ε₂.", "From 6.77 eV to 6.97 eV, ε₁ is negative for one polarisation and positive for another. But to count as hyperbolic it has to be larger in size than ε₂ in both, and no such range is 0.05 eV wide. Within that stretch it comes nearest at 6.88 eV, where ε is 0.05 + 2.5i along a, −0.08 + 2.4i along b and 0.08 + 2.5i along c."]}, "run_times": {"this_property": ["r²SCAN single point with independent-particle optics (12 atoms, 324 k-points, 162-point k-mesh for the optics, 200 bands, k·p interpolation between the k-points): 5.6 min on 4 vCPUs (Intel Xeon)."]}}